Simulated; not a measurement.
{"formula": "Rb3Bi2NpTe6", "space_group": "C2/m", "property": "altermagnetism and spin splitting", "method": {"name": "r²SCAN+rVV10", "program": "dft", "known_error": "Its classing of a given order agreed with a second analysis for all 137 antiferromagnets in our tests, so it is as sure as the calculated order and structure."}, "notes": ["These values belong to the calculated collinear order, which may well not be the real one, and another order would have others.", "The values leave out spin–orbit coupling.", "The remaining notes are on the crystal's structure and ground state.", "A partly filled 5f shell has several states in r²SCAN, and a calculation can end in one that is up to 0.1 eV per atom above the lowest, with another gap and another ranking of the magnetic orders.", "The moments on neptunium are the spins alone, without the orbital moment, which opposes the spin and is usually as large or larger. The real moments on neptunium, and their order, may be quite different, or they may vanish.", "The ground state's band edges weren't searched for again with spin–orbit coupling, so its gap with that may be too wide. The ground state's two gaps alone don't show whether spin–orbit coupling has inverted the bands.", "With moments on an open 5f shell, the gap in r²SCAN+rVV10 was typically one to two thirds of HSE06's in our tests, both without spin–orbit coupling, which may narrow them.", "With spin–orbit coupling a gap in r²SCAN+rVV10 is usually too narrow, unless the bands are inverted, so it needn't be nearer the real one than the gap without.", "r²SCAN+rVV10 can choose the wrong magnetic order, or give one to a crystal that really has none."], "caution": "The crystal's structure or ground state is in some doubt; see the notes after the results.", "structure": {"cell": {"a": 7.931, "b": 13.737, "c": 8.879, "beta": 107.33}, "sites": [["Rb", "2a", 0, 0, 0], ["Rb", "4g", 0, 0.3337, 0], ["Bi", "4h", 0, 0.1667, 0.5], ["Np", "2d", 0, 0.5, 0.5], ["Te", "4i", 0.2333, 0, 0.706], ["Te", "8j", 0.2364, 0.3323, 0.7062]], "relaxed_in": "r²SCAN+rVV10", "starting_structure": "a calculated one from the Alexandria database"}, "values": {"is_altermagnet": false, "largest_spin_moment_within_a_sphere_μB": 3.85}, "ground_state": {"method": "r²SCAN+rVV10", "program": "dft", "energy_above_hull_meV_per_atom": 4, "magnetic_order": "antiferromagnetic", "kind_of_order_is_decided_in_this_method": false}, "notes_on_the_results": {"notes": ["In the calculated order, spins are opposed in 2/3 of the Np–Np pairs at 7.93 Å and in all at 8.88 Å. The real crystal's pattern can be another.", "It isn't an altermagnet, since a translation takes one spin's atoms to the other's, which makes the two spins' bands the same at every k-point. None of the orders that were searched is one.", "The remaining notes are on the crystal's structure and ground state.", "The magnetic order is undecided, since the lowest states are too close to rank with confidence. The spins lie 7.9 Å or more apart and hardly couple, so they would be paramagnetic at all but the lowest temperatures.", "The gap depends on the order: in r²SCAN+rVV10 and on the same k-points, another state, with a net moment of 4.0 μB per formula unit, has a gap that is 0.05 eV narrower."]}}